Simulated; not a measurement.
{"material": "amorphous Hf₅₃Si₂₄Al₂₃ oxide", "family": "amorphous high-κ oxides", "design": {"base": "Hf", "second": "Al", "second_percent": 23, "third": "Si", "third_percent": 24, "fourth": null, "fourth_percent": 0, "nitrogen": 0}, "nominal_atomic_percent": {"Al": 7.97, "Hf": 18.37, "O": 65.34, "Si": 8.32}, "method": "One cell of this glass, which learned potentials quenched from the melt and DFT then relaxed. One cell's values scatter about the glass's. Springs kept the hot anions from pairing. So fast a quench leaves more disorder than a real glass has, and the composition may really crystallise or unmix. VASP then calculated the cells in r²SCAN+rVV10 at one k-point, without spin. A learned potential proposes how the ions follow a strain or a field, and directions in which it slides are pinned. That can leave one cell's modulus a fifth too high. The moduli are Voigt's averages, an upper bound. Neighbours are counted within 1.32 times the cation's usual distance to its three nearest anions, and their means are over the cations. The mean bond length averages each kind of bond's median. The formation energy is from the elements' crystals and molecules, with no correction. The electrons' responses are plain r²SCAN's. The spectrum is of independent electrons on a finer mesh, with the empty bands raised by HSE06's shift. Tauc's line is fitted where α is 30,000 to 200,000 per cm, and no gap is given where it ends well below the cells' lowest transitions. The index is at 633 nm, from ε∞ in a finite field, with that spectrum's dispersion.", "check_against_measurements": {"summary": "Against measurements on dense films and bulk glasses of oxides and oxynitrides, this method's mean error, and its root-mean-square error in a change, were: density 1% low and 5% (45 cases); Young's modulus 18% low and 21% (29 cases); index 1% high and 3% (34 cases); dielectric constant κ 3% low and 37% (76 cases); Tauc gap 13% low and 23% (31 cases, and 1 with no value). Over amorphous materials of all sorts, they were 1% high and 2% for 50 bond lengths, and 1% high and 13% for 53 coordination numbers. No formation energy or thermal conductivity was compared.", "properties": {"density": {"bar": "met", "least_change_taken_as_resolved": "12%"}, "Young's modulus": {"bar": "missed, with an error in a change of 21% (23% among films), against a bar of 11% and 64% for predicting no change", "least_change_taken_as_resolved": "26%"}, "refractive index": {"bar": "missed, with an error in a change of 4.1% among films, against a bar of 3.5% and 19% for predicting no change", "least_change_taken_as_resolved": "7%"}, "dielectric constant κ": {"bar": "missed, with an error in a change of 37% (45% among films), against a bar of 15% and 90% for predicting no change", "least_change_taken_as_resolved": "57%"}, "Tauc gap": {"bar": "missed, with an error in a change of 23%, against a bar of 9% and 39% for predicting no change", "least_change_taken_as_resolved": "26%"}, "mean bond length": {"bar": "missed, with an error in a change of 2.7% among films, against a bar of 2% and 22% for predicting no change", "least_change_taken_as_resolved": "4%"}, "mean coordination number": {"bar": "missed, with an error in a change of 13% (15% among films), against a bar of 10% and 69% for predicting no change", "least_change_taken_as_resolved": "17%"}}}, "atoms_in_the_cell": {"Al": 8, "Hf": 18, "O": 64, "Si": 8}, "density_g_per_cm3": 6.272, "youngs_modulus_gpa": 124.65, "mean_coordination": 5.265, "mean_bond_length_angstrom": 1.957, "formation_energy_ev_per_atom": -3.418, "bulk_modulus_gpa": 94.495, "shear_modulus_gpa": 48.686, "failures": [], "structure_from_the_learned_potential": {"cubic_cell_side_angstrom": 10.77, "positions_angstrom": {"Al": [[10.048, 3.009, 6.06], [0.114, 6.573, 2.126], [5.809, 6.454, 7.249], [3.265, 4.94, 8.392], [5.818, 3.433, 8.227], [8.947, 10.56, 5.913], [2.066, 2.573, 4.046], [8.291, 7.93, 1.151]], "Hf": [[1.718, 10.242, 5.485], [10.074, 0.389, 10.04], [7.484, 9.525, 8.824], [7.108, 2.262, 5.11], [7.648, 5.771, 9.512], [4.776, 7.827, 9.702], [0.199, 5.559, 7.822], [10.664, 9.618, 2.896], [5.415, 10.215, 4.803], [4.071, 0.442, 9.759], [4.539, 4.887, 4.178], [3.808, 1.886, 6.379], [1.804, 1.246, 1.296], [6.138, 5.251, 1.483], [1.477, 2.347, 8.864], [6.97, 1.986, 10.475], [3.193, 7.225, 6.209], [5.184, 2.254, 2.493]], "O": [[5.453, 1.158, 0.735], [0.277, 10.61, 1.187], [7.452, 8.264, 2.65], [0.896, 7.651, 3.346], [0.064, 1.11, 8.321], [3.333, 6.233, 9.791], [8.596, 9.506, 7.251], [7.93, 6.431, 4.56], [7.185, 0.145, 5.442], [9.928, 7.981, 1.744], [0.406, 1.995, 10.639], [7.033, 1.429, 3.089], [4.84, 10.098, 2.929], [1.314, 6.189, 0.94], [10.502, 9.916, 5.196], [3.908, 10.57, 6.053], [4.45, 4.263, 2.179], [8.583, 1.265, 0.851], [5.506, 9.86, 9.056], [5.662, 6.06, 10.582], [6.188, 3.734, 3.973], [5.382, 1.959, 9.1], [3.194, 8.142, 2.132], [5.837, 2.746, 6.633], [5.15, 8.711, 0.658], [6.722, 3.393, 1.175], [4.492, 7.65, 7.598], [6.677, 7.446, 8.71], [8.54, 3.957, 5.597], [6.103, 8.312, 4.977], [1.949, 1.466, 5.488], [9.09, 1.574, 5.889], [2.233, 5.803, 7.153], [7.244, 3.772, 9.262], [1.008, 2.803, 2.51], [3.15, 3.292, 7.792], [2.892, 0.881, 8.152], [9.133, 0.042, 3.165], [8.087, 0.666, 9.281], [2.926, 6.26, 4.144], [5.068, 5.035, 8.192], [9.166, 2.724, 3.017], [2.848, 1.967, 10.484], [7.982, 6.202, 0.735], [5.75, 6.394, 3.142], [2.881, 8.633, 4.741], [9.529, 5.758, 9.126], [9.939, 6.042, 6.229], [8.316, 8.951, 10.506], [10.268, 5.104, 2.755], [7.42, 5.748, 7.082], [0.353, 3.414, 4.693], [3.319, 3.491, 4.94], [0.148, 3.597, 7.468], [5.104, 1.518, 4.61], [3.018, 9.002, 9.483], [0.395, 9.596, 9.41], [3.207, 10.485, 0.858], [1.56, 4.647, 9.424], [1.06, 7.16, 9.168], [3.2, 1.856, 2.75], [1.783, 8.699, 7.131], [1.602, 10.476, 3.464], [4.887, 6.033, 5.789]], "Si": [[1.567, 8.742, 8.787], [8.517, 1.333, 2.456], [4.13, 9.41, 1.676], [1.778, 6.086, 10.225], [10.507, 3.599, 3.168], [6.833, 7.419, 3.852], [8.444, 5.584, 5.828], [2.5, 7.661, 3.47]]}}, "structure_relaxed_by_dft": {"cubic_cell_side_angstrom": 10.738, "positions_angstrom": {"Al": [[10.033, 2.986, 6.059], [0.099, 6.555, 2.139], [5.811, 6.453, 7.216], [3.272, 4.935, 8.379], [5.778, 3.422, 8.2], [8.916, 10.516, 5.885], [2.042, 2.567, 4.033], [8.264, 7.936, 1.136]], "Hf": [[1.72, 10.215, 5.477], [10.019, 0.375, 10.018], [7.457, 9.5, 8.787], [7.106, 2.266, 5.09], [7.623, 5.736, 9.465], [4.771, 7.792, 9.674], [0.219, 5.554, 7.8], [10.627, 9.582, 2.9], [5.385, 10.2, 4.792], [4.045, 0.432, 9.72], [4.531, 4.864, 4.161], [3.797, 1.895, 6.358], [1.784, 1.232, 1.295], [6.135, 5.218, 1.482], [1.456, 2.338, 8.84], [6.941, 1.973, 10.428], [3.204, 7.208, 6.182], [5.159, 2.227, 2.477]], "O": [[5.42, 1.143, 0.717], [0.254, 10.575, 1.192], [7.436, 8.269, 2.645], [0.898, 7.629, 3.351], [0.017, 1.12, 8.289], [3.326, 6.218, 9.775], [8.572, 9.448, 7.215], [7.914, 6.421, 4.54], [7.154, 0.149, 5.446], [9.9, 7.963, 1.737], [0.388, 1.983, 10.606], [6.986, 1.394, 3.08], [4.826, 10.092, 2.911], [1.315, 6.157, 0.97], [10.474, 9.866, 5.18], [3.887, 10.545, 6.05], [4.435, 4.244, 2.173], [8.548, 1.252, 0.848], [5.483, 9.835, 9.012], [5.643, 6.012, 10.547], [6.19, 3.726, 3.944], [5.349, 1.943, 9.056], [3.202, 8.114, 2.115], [5.827, 2.753, 6.602], [5.165, 8.706, 0.642], [6.707, 3.356, 1.179], [4.498, 7.64, 7.576], [6.679, 7.435, 8.703], [8.532, 3.951, 5.597], [6.071, 8.292, 4.968], [1.933, 1.468, 5.477], [9.074, 1.558, 5.856], [2.247, 5.795, 7.142], [7.215, 3.741, 9.225], [0.975, 2.79, 2.494], [3.188, 3.289, 7.786], [2.851, 0.876, 8.119], [9.089, 0.026, 3.18], [8.045, 0.673, 9.231], [2.929, 6.239, 4.128], [5.076, 5.046, 8.173], [9.108, 2.699, 3.04], [2.827, 1.959, 10.452], [7.95, 6.206, 0.724], [5.734, 6.379, 3.127], [2.895, 8.622, 4.716], [9.511, 5.706, 9.104], [9.941, 6.052, 6.201], [8.331, 8.99, 10.481], [10.204, 5.091, 2.762], [7.424, 5.755, 7.07], [0.35, 3.401, 4.682], [3.299, 3.486, 4.924], [0.184, 3.593, 7.443], [5.079, 1.522, 4.591], [3.018, 8.963, 9.463], [0.403, 9.578, 9.376], [3.183, 10.45, 0.851], [1.562, 4.623, 9.407], [1.054, 7.131, 9.161], [3.171, 1.85, 2.748], [1.792, 8.658, 7.11], [1.602, 10.446, 3.452], [4.892, 6.009, 5.769]], "Si": [[1.568, 8.709, 8.766], [8.472, 1.307, 2.454], [4.13, 9.392, 1.659], [1.772, 6.054, 10.22], [10.449, 3.583, 3.166], [6.812, 7.41, 3.837], [8.444, 5.583, 5.809], [2.503, 7.641, 3.454]]}}, "run_times": ["melt and quench on the learned potential PET-MAD-S 1.6 (with VASP's single points, to correct its pressure), 6 runs (98 to 104 atoms): 7,144 to 7,843 s each on 4 vCPUs (AMD EPYC).", "r²SCAN+rVV10 relaxation in VASP, 6 runs (98 to 104 atoms): 262 to 444 s each on 16 vCPUs (AMD EPYC, Intel Xeon).", "r²SCAN response to a field in VASP, 4 runs (98 to 104 atoms): 862 to 2,212 s each on 16 vCPUs (AMD EPYC).", "r²SCAN+rVV10 force constants in VASP, 4 runs (98 to 104 atoms): 437 to 877 s each on 16 vCPUs (AMD EPYC).", "r²SCAN+rVV10 elastic constants in VASP, 6 runs (98 to 104 atoms): 716 to 1,465 s each on 16 vCPUs (AMD EPYC, Intel Xeon).", "HSE06 levels in VASP, 4 runs (98 to 104 atoms): 113 to 234 s each on 16 vCPUs (AMD EPYC, Intel Xeon).", "r²SCAN optical spectrum in VASP, 4 runs (98 to 104 atoms): 467 to 916 s each on 16 vCPUs (AMD EPYC)."]}